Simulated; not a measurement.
{"formula": "ScCu9Sn2", "space_group": "R-3m", "property": "Mössbauer parameters", "of": {"nucleus": "119Sn"}, "method": {"name": "r²SCAN", "program": "dft", "known_error": "In our tests its isomer shifts missed 27 measured ones by 0.12 mm/s on average, and its splittings were typically a quarter off, and too large for tin(II)."}, "notes": ["The parameters are for atoms at rest. Velocities are for the γ ray of 23.87 keV. The splitting has the sign of eQVzz, for the excited level's tabulated quadrupole moment Q of −132 mb (Stone, IAEA, INDC(NDS)-0833, 2021).", "The isomer shift is against CaSnO₃ or SnO₂, from the density at the nucleus by a straight line that is fitted to the measured shifts of 27 sites. How well it ranks similar crystals hasn't been tested.", "Spin–orbit coupling is left out, which can move the gradients at and beside Sn. In our tests it moved some heavy elements' by next to nothing, and Bi's in Bi₂Se₃ by over half.", "The remaining notes are on the crystal's structure and ground state.", "r²SCAN puts grey tin, the reference for Sn, about 0.1 eV per atom too far below white tin, the metal (against the real difference in Mehl et al., arXiv:2010.07168). So a metal's formation energy can be about 0.1 eV too high for each Sn atom, as our fit to measured intermetallics also finds, with a wide scatter. That changes its energy above the hull only where elemental Sn is a competing phase."], "structure": {"cell": {"a": 4.96, "c": 24.049}, "sites": [["Sc", "3a", 0, 0, 0], ["Cu", "3b", 0, 0, 0.5], ["Cu", "6c", 0, 0, 0.3337], ["Cu", "18h", 0.1653, 0.8347, 0.2504], ["Sn", "6c", 0, 0, 0.138]], "relaxed_in": "r²SCAN", "starting_structure": "a calculated one from the Alexandria database"}, "values": {"sites": {"Sn": {"isomer_shift_mm_per_s": 1.95, "quadrupole_splitting_mm_per_s": 0.14, "Vzz_1e21_V_per_m2": -1.69, "asymmetry": 0, "Vzz_axis": "along c"}}}, "ground_state": {"method": "r²SCAN", "program": "dft", "energy_above_hull_meV_per_atom": 91, "magnetic_order": "none"}, "notes_on_the_results": {"notes": ["At Sn, a coarser mesh of k-points changes the quadrupole splitting by 0.03 mm/s.", "By Löwdin's projections, Sn's valence shell holds 1.57 s and 3.09 p electrons, of which the p orbital along the axis of Vzz holds 1.08 electrons, and the two across it 1.00 each on average. These counts move charge from anions to cations, so they compare only between sites with like neighbours, and to about 0.03 electron. In our tests an imbalance of under 0.2 electron followed the gradient poorly. In a few test crystals an s electron was worth about +3.6 mm/s of shift, and a p electron −0.4."]}, "run_times": {"this_property": ["r²SCAN single point with electric field gradients (12 atoms, 1,323 k-points): 27 s on 16 vCPUs (Intel Xeon).", "r²SCAN single point with electric field gradients (12 atoms, 500 k-points): 46 s on 4 vCPUs (Intel Xeon).", "r²SCAN single point (12 atoms, 500 k-points): 70 s on 4 vCPUs (Intel Xeon).", "Together these used 15 vCPU-minutes."]}}